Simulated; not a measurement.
{"formula": "HgBeTe2", "space_group": "I-42d", "property": "second-order optical susceptibility", "method": {"name": "r²SCAN perturbation theory to third order, for the electrons at low frequency with the ions held, on the structure from r²SCAN+rVV10", "program": "The DFT code, with our own scripts for the figures over directions", "known_error": "In our tests on CdTe, ZnGeP₂, GaAs and ZnO, whose gaps in r²SCAN are under 1.5 eV, the largest entries were 1.2, 1.2, 1.35 and 3.2 times those measured with infrared light (ZnO's by Zu et al., arXiv:2304.14532), and a smaller entry was far rougher."}, "notes": ["The response has local fields but no excitons, and keeps r²SCAN's own gap, which is about 1.5 eV on its k-mesh, though a mesh can miss the band edges.", "d is half of χ⁽²⁾, in Voigt's notation with x, y and z along a, b and c. Symmetry, and Kleinman's at low frequency, gives the entries that aren't listed, and all change sign in the inverted crystal.", "A powder's d is Kurtz and Perry's root mean square over orientations, which ignores phase matching. The largest d is a size, without its sign.", "A direction in square brackets is a lattice vector's.", "The tests that give the known error had no compound of Hg.", "The values leave out spin–orbit coupling.", "The remaining notes are on the crystal's structure and ground state.", "The gap in r²SCAN+rVV10 is typically 20 to 30% too narrow, by our tests.", "With spin–orbit coupling a gap in r²SCAN+rVV10 is usually too narrow, so it needn't be nearer the real one than the gap without."], "values": {"powder_d_pm_per_V": 79.7, "largest_d_with_pump_and_harmonic_polarised_alike_pm_per_V": 109, "light_polarised_for_that_d": "along [221]", "d_pm_per_V": {"d14": 94.3}, "refractive_indices_for_light_polarised": {"across c": 3.13, "along c": 2.964}, "miller_ratio_pm_per_V": 0.132}, "structure": {"cell": {"a": 6.127, "c": 11.804}, "sites": [["Hg", "4a", 0, 0, 0], ["Be", "4b", 0, 0, 0.5], ["Te", "8d", 0.3021, 0.25, 0.125]], "relaxed_in": "r²SCAN+rVV10", "starting_structure": "a calculated one from the Alexandria database"}, "ground_state": {"method": "r²SCAN+rVV10", "program": "dft", "energy_above_hull_meV_per_atom": 13, "magnetic_order": "none"}, "notes_on_the_results": {"notes": ["Miller's ratio is the powder's d over the cube of the mean linear susceptibility. The run bounds its own numerical error at 0.05 pm/V in an entry of d."]}, "run_times": {"this_property": ["r²SCAN DFPT Raman tensors and χ⁽²⁾ with their ground state (8 atoms, 4×4×4 k-mesh, 6×6×6 k-mesh for the density and further k-points of its own for the field's response): 5.2 min on 16 vCPUs (AMD EPYC)."]}}